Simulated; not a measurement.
{"formula": "La3Ni8Sn", "space_group": "R3m", "property": "Mössbauer parameters", "of": {"nucleus": "119Sn"}, "method": {"name": "r²SCAN", "program": "dft", "known_error": "In our tests its isomer shifts missed 27 measured ones by 0.12 mm/s on average, and its splittings were typically a quarter off, and too large for tin(II)."}, "notes": ["The parameters are for atoms at rest. Velocities are for the γ ray of 23.87 keV. The splitting has the sign of eQVzz, for the excited level's tabulated quadrupole moment Q of −132 mb (Stone, IAEA, INDC(NDS)-0833, 2021).", "The hyperfine field rests on the calculated magnetic order, leaves out its orbital and dipolar parts, and isn't given as a value. At Sb in Pd₂MnSb it was 15% too large (Phys. Rev. C 13, OSTI 7362589).", "The isomer shift is against CaSnO₃ or SnO₂, from the density at the nucleus by a straight line that is fitted to the measured shifts of 27 sites. How well it ranks similar crystals hasn't been tested.", "Spin–orbit coupling is left out, which can move the gradients at and beside Sn. In our tests it moved some heavy elements' by next to nothing, and Bi's in Bi₂Se₃ by over half.", "The gradients are those of the magnetic state, whose order, uneven filling of the orbitals or slight distortion can give a site a gradient or an asymmetry that the structure's symmetry forbids."], "caution": "The crystal's structure or ground state is in some doubt; see the notes after the results.", "values": {"sites": {"Sn": {"isomer_shift_mm_per_s": 1.96, "quadrupole_splitting_mm_per_s": -0.05, "Vzz_1e21_V_per_m2": 0.66, "asymmetry": 0, "Vzz_axis": "along c (towards a neighbouring La)", "contact_hyperfine_field_T": null}}}, "structure": {"cell": {"a": 5.106, "c": 25.087}, "sites": [["La", "3a", 0, 0, 0], ["La", "3a", 0, 0, 0.126], ["La", "3a", 0, 0, 0.5053], ["Ni", "3a", 0, 0, 0.3125], ["Ni", "3a", 0, 0, 0.8132], ["Ni", "9b", 0.1666, 0.8334, 0.8991], ["Ni", "9b", 0.1685, 0.8315, 0.3947], ["Sn", "3a", 0, 0, 0.6289]], "relaxed_in": "r²SCAN", "starting_structure": "a calculated one from the Alexandria database"}, "ground_state": {"method": "r²SCAN", "program": "dft", "energy_above_hull_meV_per_atom": 125, "magnetic_order": "ferromagnetic", "kind_of_order_is_decided_in_this_method": false}, "notes_on_the_results": {"notes": ["At Sn the calculation gives a contact hyperfine field of +4.3 T, counted as positive along the crystal's net spin moment.", "By Löwdin's projections, Sn's valence shell holds 1.40 s and 2.90 p electrons, of which the p orbital along the axis of Vzz holds 0.95 electrons, and the two across it 0.97 each on average. These counts move charge from anions to cations, so they compare only between sites with like neighbours, and to about 0.03 electron. In our tests an imbalance of under 0.2 electron followed the gradient poorly. In a few test crystals an s electron was worth about +3.6 mm/s of shift, and a p electron −0.4.", "The remaining notes are on the crystal's structure and ground state.", "The magnetic order is undecided, since the lowest states are too close to rank with confidence. DFT often gives a metal weak moments that the real one lacks, so this one's may not be real."]}, "run_times": {"this_property": ["r²SCAN single point with electric field gradients, 2 runs (12 atoms, spin-polarised): 91 s (1,323 k-points) and 2.2 min (500 k-points) on 16 vCPUs.", "r²SCAN single point (12 atoms, 512 k-points, spin-polarised): 79 s on 16 vCPUs (AMD EPYC).", "Together these used 81 vCPU-minutes."]}}